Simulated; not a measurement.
{"formula": "Ba2YMg2Bi4", "space_group": "C2/m", "property": "relaxed structure and formation energy", "method": {"name": "r²SCAN+rVV10", "program": "our DFT code"}, "notes": ["A learned potential took the relaxation's first steps, and DFT finished it. No distortion of lower symmetry was looked for, except any that an order of spins or orbitals brings, so the crystal may be unstable against one.", "The values with spin–orbit coupling rest on a further run, with no atom moved. All the others leave it out. In our tests on six compounds, our DFT code and VASP differed by 0.01 eV per atom on average in the coupling's effect on the formation energy.", "The hull is built from a list of measured and predicted phases of these elements, in the same method. Most of those were relaxed by a learned potential and then loosely by DFT, which in a few left the potential's cell as it was.", "In our tests the cohesive energies of 22 transition metals missed by 0.4 eV per atom on average, and a compound carries its elements' errors in proportion.", "Without spin–orbit coupling, which lowers free atoms of Tl, Pb, Bi and Po, the cohesive energy is too high.", "The states at the Fermi level are averaged over about 0.1 eV.", "A label such as Bi1 counts that element's sites, in the structure's order.", "Our list of phases has no other structure of this formula, so none was compared."], "values": {"formation_energy_eV_per_atom": -0.926, "energy_above_hull_meV_per_atom": 14, "cohesive_energy_eV_per_atom": 3.44, "band_gap_eV": 0.0, "states_at_fermi_level_per_eV_per_atom": 0.12, "unenhanced_sommerfeld_coefficient_mJ_per_K2_per_mol_of_atoms": 0.28, "density_g_per_cm3": 6.86, "volume_Å3_per_atom": 33.58, "magnetic_order": "none", "formation_energy_with_spin_orbit_eV_per_atom": -0.911, "band_gap_with_spin_orbit_eV": 0.0, "states_at_fermi_level_with_spin_orbit_per_eV_per_atom": 0.18, "dimensions_of_bonding": 3, "is_polar": false, "nearest_neighbours_Å": {"Mg–Bi": 2.89, "Y–Bi": 3.2, "Ba–Bi": 3.52}, "neighbours": {"Ba": "7 Bi at 3.52 to 3.76 Å and 3 Mg (1 at 3.81 and 2 at 3.84 Å)", "Y": "6 Bi (4 at 3.20 and 2 at 3.29 Å) [octahedron, angles 81 to 99°]", "Mg": "4 Bi (2 at 2.89, 1 at 2.92 and 1 at 3.00 Å), 2 Mg at 3.60 Å, 2 Y at 3.81 Å and 3 Ba (1 at 3.81 and 2 at 3.84 Å)", "Bi1": "3 Mg (2 at 2.89 and 1 at 3.00 Å), 1 Y at 3.29 Å and 3 Ba (1 at 3.52 and 2 at 3.62 Å)", "Bi2": "1 Mg at 2.92 Å, 2 Y at 3.20 Å, 1 Bi at 3.57 Å and 4 Ba (2 at 3.68 and 2 at 3.76 Å)"}, "lowest_mixture_of_other_formulas": [{"formula": "Ba2MgBi2", "space_group": "Ibam", "share_of_atoms": 0.278, "formation_energy_eV_per_atom": -1.025, "structure_is_by_analogy": true}, {"formula": "BaMg2Bi2", "space_group": "P-3m1", "share_of_atoms": 0.278, "formation_energy_eV_per_atom": -0.792, "structure_is_from": "the Materials Project"}, {"formula": "YBi", "space_group": "Fm-3m", "share_of_atoms": 0.222, "formation_energy_eV_per_atom": -1.141, "structure_is_from": "the Materials Project"}, {"formula": "BaMgBi2", "space_group": "Imm2", "share_of_atoms": 0.222, "formation_energy_eV_per_atom": -0.819, "structure_is_from": "our own calculations"}], "energy_above_that_mixture_meV_per_atom": 14}, "structure": {"cell": {"a": 17.036, "b": 4.853, "c": 7.753, "beta": 109.43}, "sites": [["Ba", "4i", 0.1359, 0, 0.5861], ["Y", "2a", 0, 0, 0], ["Mg", "4i", 0.3295, 0, 0.0111], ["Bi", "4i", 0.2028, 0, 0.2026], ["Bi", "4i", 0.5009, 0, 0.731]], "relaxed_in": "r²SCAN+rVV10", "before_relaxation": {"source": "a calculated one from the Alexandria database", "space_group": "C2/m", "cell": {"a": 17.097, "b": 4.898, "c": 7.905, "beta": 109.02}, "sites": [["Ba", "4i", 0.1357, 0, 0.5907], ["Y", "2a", 0, 0, 0], ["Mg", "4i", 0.3314, 0, 0.0106], ["Bi", "4i", 0.2023, 0, 0.2045], ["Bi", "4i", 0.4989, 0, 0.7314]]}}, "notes_on_the_results": {"notes": ["The formation energy is relative to bcc Ba, hcp Y (ferromagnetic in r²SCAN+rVV10, unlike the real metal; the moments lower that metal by about 40 meV per Y atom), hcp Mg and rhombohedral Bi.", "No moments survive from a start with parallel spins."], "on_the_method": {"known_error": "On compounds with a large volume per atom in our tests, it missed measured formation enthalpies by 0.06 eV per atom and volumes by 1.7% on average. Its competing phases and elements may have used any of our builds. Put on one zero, their energies agreed within 0.13 meV per atom in nine of ten, but about one magnetic run in fifty ended in another state."}}, "run_times": {"relaxation_and_ground_state": ["The learned potential PET-MAD, first guess at the structure, which DFT may not use (9 atoms): 15 s on 4 vCPUs (AMD EPYC).", "Our DFT code, r²SCAN+rVV10 single point, 2 runs (9 atoms): 15 s (120 k-points, light settings) and 16 s (36 k-points, spin-polarised) on 4 vCPUs (AMD EPYC).", "Our DFT code, r²SCAN+rVV10 single point, 2 runs (9 atoms): 9 s (120 k-points, spin-polarised, light settings) and 11 s (320 k-points) on 16 vCPUs (AMD EPYC).", "Our DFT code, r²SCAN+rVV10 relaxation (9 atoms, 135 k-points, 5 steps): 15 s on 16 vCPUs (AMD EPYC).", "Our DFT code, r²SCAN+rVV10 single point with band energies (9 atoms, 160 k-points, bands at 238 k-points): 14 s on 16 vCPUs (AMD EPYC).", "Our DFT code, r²SCAN+rVV10 single point with density of states (9 atoms, 72 k-points, 576-point k-mesh for the density of states): 12 s on 16 vCPUs (AMD EPYC).", "Our DFT code, r²SCAN+rVV10+SOC single point with density of states (9 atoms, 72 k-points, 576-point k-mesh for the density of states): 44 s on 16 vCPUs (AMD EPYC).", "Together these used 31 vCPU-minutes."]}}